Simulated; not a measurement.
{"formula": "Ca3BiTe", "space_group": "Cmce", "property": "electric field gradients and quadrupole couplings", "method": {"name": "r²SCAN+rVV10", "program": "dft", "known_error": "In our tests on 74 crystals, 83 quadrupole couplings of various elements lay typically 10% from the measured ones, and within 25% four times in five, though small ones can be far off."}, "notes": ["The gradients are for atoms at rest. Vzz is the tensor's principal value of largest size. A coupling is the size of eQVzz/h, for the isotope's tabulated quadrupole moment Q (Stone, IAEA, INDC(NDS)-0833, 2021, and for Bi arXiv:2503.19488). A site's number counts its element's sites in the structure's order. The gradients are calculated with harder PAW data than usual, which can change the gradients at elements other than Bi by about a tenth.", "Spin–orbit coupling is left out, which can move the gradients at and beside Bi and Te. In our tests it moved some heavy elements' by next to nothing, and Bi's in Bi₂Se₃ by over half.", "The remaining notes are on the crystal's structure and ground state.", "Without spin–orbit coupling, the gap in r²SCAN+rVV10 of a compound of Pb, Bi or Po can be far wider than the real one, as it is in PbTe and Bi₂Te₃."], "structure": {"cell": {"a": 13.375, "b": 11.396, "c": 8.55}, "sites": [["Ca", "8f", 0, 0.0767, 0.2186], ["Ca", "16g", 0.1506, 0.1507, 0.5862], ["Bi", "8e", 0.25, 0.0992, 0.25], ["Te", "8f", 0, 0.182, 0.883]], "relaxed_in": "r²SCAN+rVV10", "starting_structure": "a calculated one from the Alexandria database"}, "values": {"sites": {"Ca1": {"Vzz_1e21_V_per_m2": 0.56, "asymmetry": 0.2, "isotope": "43Ca", "quadrupole_coupling_size_MHz": 0.551, "highest_NQR_line_MHz": 0.118}, "Ca2": {"Vzz_1e21_V_per_m2": 1.26, "asymmetry": 0.54, "isotope": "43Ca", "quadrupole_coupling_size_MHz": 1.24, "highest_NQR_line_MHz": 0.258}, "Bi": {"Vzz_1e21_V_per_m2": 16.5, "asymmetry": 0.37, "Vzz_axis": "along b", "isotope": "209Bi", "quadrupole_coupling_size_MHz": 168, "highest_NQR_line_MHz": 27.7}, "Te": {"Vzz_1e21_V_per_m2": 8.77, "asymmetry": 0.05}}}, "ground_state": {"method": "r²SCAN+rVV10", "program": "dft", "energy_above_hull_meV_per_atom": 83, "magnetic_order": "none"}, "notes_on_the_results": {"notes": ["By Löwdin's projections, Bi's p orbital along the axis of Vzz holds 1.41 electrons, and the two across it 1.43 each on average. These counts move charge from anions to cations, so they compare only between sites with like neighbours, and to about 0.03 electron. In our tests an imbalance of under 0.2 electron followed the gradient poorly."]}, "run_times": {"this_property": ["r²SCAN+rVV10 single point with electric field gradients (20 atoms, 72 k-points, 800 eV cutoff): 38 s on 16 vCPUs (AMD EPYC).", "r²SCAN+rVV10 single point (20 atoms, 72 k-points): 24 s on 16 vCPUs (AMD EPYC).", "Together these used 17 vCPU-minutes."]}}